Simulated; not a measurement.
{"formula": "La3Se4", "space_group": "I-43d", "property": "sound speeds, the Debye temperature, and rough estimates of the thermal conductivity", "method": {"name": "Christoffel's equation for sound, starting from the crystal as relaxed in revTPSS", "program": "VASP 6.6.1", "run_in": "revTPSS", "by_quantity": ["Debye temperature, longitudinal speed of sound, transverse speed of sound: revTPSS, from the elastic constants"], "in_general": "The elastic constants, from strained cells in the ground state's own method, give the speeds and the Debye temperature. Cahill's model gives the conductivity of a glass, and Slack's formula a rough one for the crystal, with no scattering calculated and the anharmonicity guessed from Poisson's ratio. In our test on 51 measured crystals, with r²SCAN's elastic constants, Slack's was typically off by a factor of 2.6, either way. The ground state's own program gives the stresses. Our own scripts fit the elastic constants to them, and apply the published formulas."}, "structure": {"cell": {"a": 9.038}, "sites": [["La", "12a", 0.375, 0, 0.25], ["Se", "16c", 0.0765, 0.0765, 0.0765]], "relaxed_in": "revTPSS", "starting_structure": "a measured one from the Crystallography Open Database"}, "values": {"longitudinal_sound_speed_of_a_polycrystal_in_km/s": 4.12, "shear_sound_speed_of_a_polycrystal_in_km/s": 2.17, "Debye_mean_of_the_sound_speeds_in_km/s": 2.43, "highest_sound_speed_in_any_direction_in_km/s": 4.18, "lowest_sound_speed_in_any_direction_in_km/s": 2.12, "acoustic_impedance_of_a_polycrystal_in_MRayl": 27.2, "Debye_temperature_from_the_elastic_constants_in_K": 243, "least_lattice_thermal_conductivity_at_300_K_by_Cahill's_model_in_W/(m_K)": 0.51, "lattice_thermal_conductivity_at_300_K_by_Slack's_formula_in_W/(m_K)": null}, "notes_on_the_results": {"notes": ["Sound, from the elastic constants by VASP's revTPSS: in a polycrystal 4.12 km/s lengthwise and 2.17 in shear, from a bulk modulus of 70.4 GPa, a shear modulus of 31.1 GPa and a density of 6.59 g/cm³. Its acoustic impedance is 27.2 MRayl.", "The three waves' speeds in km/s are 4.18, 2.12 and 2.12 along a. Over all directions they range from 2.12 to 4.18.", "Debye temperature: 243 K, from a mean speed of 2.43 km/s, which is over the single crystal's directions and weights the slowest waves most.", "Cahill's model gives 0.51 W/(m K) at 300 K for the conductivity that its lattice would have as a glass, which is roughly the least that it could have.", "In revTPSS it is a metal, whose electrons carry and scatter heat, so Slack's estimate is left out."]}, "run_times": {"this_calculation": ["The learned potential PET-OMat, finite-difference Hessian to precondition DFT's relaxation, 2 runs (14 atoms): 7 to 8 s each on 4 vCPUs (AMD EPYC).", "VASP, revTPSS relaxation in a fixed cell for the elastic constants, 2 runs (14 atoms, 8×8×8 k-mesh): 19 min (4 steps) and 23 min (5 steps) on 32 vCPUs.", "Together these used 23 vCPU-hours."]}}